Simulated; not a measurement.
{"formula": "Y5Fe", "space_group": "C2/m", "property": "Bader charges", "method": {"name": "r²SCAN, with Bader's analysis of the density", "program": "our DFT code", "known_error": "In our tests on over 100 crystals, our DFT code's and VASP's mean charges of an element differed by 0.01 e in the median, and by about 0.3 e at most, in perchlorates, where our DFT code's match a calculation with all the electrons."}, "notes": ["Sites are numbered by element in the order of the structure's list, and are given only where an element's atoms differ by 0.05 e or more.", "A Bader charge is not an oxidation state: in a salt it's usually smaller, and in an alloy it also counts how the atoms share the space.", "Our own script averages the atoms' charges, and gives any maximum of the density on a bond between two like atoms of a non-metal or metalloid to those atoms.", "The remaining notes are on the crystal's structure and ground state.", "r²SCAN puts the magnetic metals Cr, Fe and Co too low in energy beside many of their compounds, so one that has been made can seem unstable, most of all where that element is among its competing phases.", "r²SCAN can give a metal moments that are too large, or that the real one lacks, and can choose the wrong order."], "caution": "Some of these results are doubtful; see the notes after them.", "values": {"mean_charges_e": null}, "structure": {"cell": {"a": 12.234, "b": 3.6, "c": 8.602, "beta": 111.66}, "sites": [["Y", "2a", 0, 0, 0], ["Y", "4i", 0.3305, 0, 0.206], ["Y", "4i", 0.3706, 0, 0.6303], ["Fe", "2c", 0, 0, 0.5]], "relaxed_in": "r²SCAN", "starting_structure": "a calculated one from the Alexandria database"}, "ground_state": {"method": "r²SCAN", "program": "our DFT code", "energy_above_hull_meV_per_atom": 123, "magnetic_order": "antiferromagnetic"}, "notes_on_the_results": {"notes": ["A run for this analysis departs from the ground state's: a moment differs by 0.17 μB. So one of the two isn't converged, or they are in different states. For that reason its figures, which follow, don't count as the crystal's values.", "Bader charges, in e, as each element's mean: Y +0.51 and Fe −2.31.", "The density has maxima away from the nuclei, whose 0.23 electrons per formula unit belong to no atom.", "Where an element's atoms differ, their charges by site are: Y1 +0.18, Y2 +0.69 and Y3 +0.49.", "The atoms' regions have mean volumes, in Å³, of: Y 27.8 and Fe 34.6.", "The remaining notes are on the crystal's structure and ground state.", "Against the structure on which the magnetic orders were first compared, the lowest one's relaxation shifts atoms by up to 0.04 Å."]}, "run_times": {"this_property": ["Our DFT code, r²SCAN single point with Bader charges (12 atoms, 300 k-points, spin-polarised): 73 s on 16 vCPUs (AMD EPYC)."]}}